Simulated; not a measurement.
{"material": "amorphous Dy₀.₆In₀.₄O₁.₅ on 4H-SiC", "family": "amorphous insulators on GaN and silicon carbide", "design": {"channel": "4H-SiC", "host": "Dy", "guest": "In", "share": 0.4, "nitrogen": 0}, "what": "one periodic stack of partly crystallised Dy₀.₆In₀.₄O₁.₅ and 4H-SiC(0001), with two interfaces", "formula": "Dy24In16C120H24O72Si120", "method": "Quenched from the melt with the learned potential PET-MAD, and partly relaxed in r²SCAN (our DFT code) with the channel's inner planes held. The barriers use this stack's line-up, HSE06 edges for the channel, and dielectric-dependent PBE0 edges for the vibrating glass. The channel is two mirrored halves, whose backs are capped with hydrogen and face each other across a gap.", "check_against_measurements": {"summary": "Barriers for holes were compared with 18 photoemission values from three groups, mostly of simple oxides on GaN. A change of insulator within one group's values was 0.63 eV off, against 1.03 eV for predicting no change, but among the metal oxides alone it was hardly better than predicting no change. Barriers for electrons failed the same check (1.6 eV off, no better than no change), and oxynitrides, the interface's own dipole and the other properties are unchecked.", "properties": {"barrier for holes": {"bar": "missed, with an error in a change of 0.63 eV, where 0.5 was allowed and predicting no change gives 1.03", "least_change_taken_as_resolved": "0.65 eV"}}, "failed": {"barrier for electrons": "an error in a change of 1.63 eV, against a bar of 0.50 and 1.60 for predicting no change"}}, "known_limit": "Against 12 measured cases on GaN and SiC, ten of this method's conduction edges were within about 0.8 eV, as often high as low. MgO's was about 3 eV too low, and that of an oxide of Al and Ti 1.5 eV too high. So a change in the barrier for electrons between insulators was no better than predicting none. Where our DFT code holds a lanthanide's 4f shell in the core, it uses pslibrary's PAW files with an added f projector. That projector was set by agreement with VASP, so a repeat in VASP isn't wholly independent.", "caveats": ["The learned potential treated Dy as Y. DFT has Dy with its 4f shell in the core, so the edges leave out any 4f levels.", "By our own rule, a cell is partly crystallised if its cations' strongest Bragg peak is over half a perfect crystal's. Glassy ones have 0.15 to 0.4 of it, and some lie between.", "The hybrid's gaps of these glasses can miss those of real films by about 2 eV either way. Silica's is 9.9 eV against a measured 8.9 (Afanas'ev and Stesmans, 2000), and MgO's barriers on GaN are 2.3 eV for holes and 0.1 for electrons, against a measured 1.2 and 2.8 (Supardan and colleagues, 2019)."], "quench_ps": 14.1, "partly_crystallised": true, "strongest_bragg_peak_of_the_cations": 0.563, "barriers_ev": {"electrons": -0.649, "holes": 1.579}, "r2scan_gap_at_one_k_point_ev": 0.032, "largest_force_left_ev_angstrom": 0.275, "structure_from_learned_potential": {"lattice_angstrom": [[9.228, 5.328, 0.0], [-9.228, 5.328, 0.0], [0.0, 0.0, 45.237]], "sites_fractional": [["Si", 0.0044, 0.5097, 0.6067], ["Si", 0.1743, 0.8378, 0.6072], ["Si", 0.0061, 0.0031, 0.6061], ["Si", 0.1686, 0.333, 0.6072], ["Si", 0.3328, 0.6639, 0.6067], ["Si", 0.3392, 0.171, 0.6055], ["Si", 0.5007, 0.5001, 0.6062], ["Si", 0.6668, 0.8303, 0.6058], ["Si", 0.5061, 0.0023, 0.607], ["Si", 0.6725, 0.3364, 0.6055], ["Si", 0.8361, 0.67, 0.6061], ["Si", 0.8361, 0.1689, 0.6041], ["C", 0.1705, 0.6711, 0.592], ["C", 0.3384, 0.003, 0.5925], ["C", 0.1705, 0.1682, 0.5919], ["C", 0.3341, 0.4991, 0.592], ["C", 0.5011, 0.8328, 0.5924], ["C", 0.5048, 0.3357, 0.5919], ["C", 0.6683, 0.666, 0.5916], ["C", 0.8364, 0.9998, 0.5921], ["C", 0.6692, 0.1684, 0.5913], ["C", 0.8365, 0.5038, 0.5917], ["C", 0.0054, 0.8359, 0.5927], ["C", 0.0038, 0.3389, 0.5926], ["Si", 0.1672, 0.6675, 0.5505], ["Si", 0.334, 0.0001, 0.5507], ["Si", 0.1672, 0.167, 0.5504], ["Si", 0.3333, 0.4998, 0.5506], ["Si", 0.4999, 0.833, 0.5507], ["Si", 0.5008, 0.3338, 0.5503], ["Si", 0.6666, 0.6663, 0.5503], ["Si", 0.8338, 0.9996, 0.5503], ["Si", 0.6666, 0.1667, 0.5501], ["Si", 0.8338, 0.5007, 0.5503], ["Si", 0.0012, 0.8337, 0.5507], ["Si", 0.0011, 0.335, 0.5507], ["C", 0.1667, 0.5, 0.5363], ["C", 0.3333, 0.8333, 0.5363], ["C", 0.1667, 1.0, 0.5363], ["C", 0.3333, 0.3333, 0.5363], ["C", 0.5, 0.6667, 0.5363], ["C", 0.5, 0.1667, 0.5363], ["C", 0.6667, 0.5, 0.5363], ["C", 0.8333, 0.8333, 0.5363], ["C", 0.6667, 1.0, 0.5363], ["C", 0.8333, 0.3333, 0.5363], ["C", 0.0, 0.6667, 0.5363], ["C", 0.0, 0.1667, 0.5363], ["Si", 0.1667, 0.5, 0.4945], ["Si", 0.3333, 0.8333, 0.4945], ["Si", 0.1667, 1.0, 0.4945], ["Si", 0.3333, 0.3333, 0.4945], ["Si", 0.5, 0.6667, 0.4945], ["Si", 0.5, 0.1667, 0.4945], ["Si", 0.6667, 0.5, 0.4945], ["Si", 0.8333, 0.8333, 0.4945], ["Si", 0.6667, 1.0, 0.4945], ["Si", 0.8333, 0.3333, 0.4945], ["Si", 0.0, 0.6667, 0.4945], ["Si", 0.0, 0.1667, 0.4945], ["C", 0.1667, 0.6667, 0.4805], ["C", 0.3333, 0.0, 0.4805], ["C", 0.1667, 0.1667, 0.4805], ["C", 0.3333, 0.5, 0.4805], ["C", 0.5, 0.8333, 0.4805], ["C", 0.5, 0.3333, 0.4805], ["C", 0.6667, 0.6667, 0.4805], ["C", 0.8333, 0.0, 0.4805], ["C", 0.6667, 0.1667, 0.4805], ["C", 0.8333, 0.5, 0.4805], ["C", 0.0, 0.8333, 0.4805], ["C", 0.0, 0.3333, 0.4805], ["Si", 0.1667, 0.6667, 0.4388], ["Si", 0.3333, 0.0, 0.4388], ["Si", 0.1667, 0.1667, 0.4388], ["Si", 0.3333, 0.5, 0.4388], ["Si", 0.5, 0.8333, 0.4388], ["Si", 0.5, 0.3333, 0.4388], ["Si", 0.6667, 0.6667, 0.4388], ["Si", 0.8333, 0.0, 0.4388], ["Si", 0.6667, 0.1667, 0.4388], ["Si", 0.8333, 0.5, 0.4388], ["Si", 0.0, 0.8333, 0.4388], ["Si", 0.0, 0.3333, 0.4388], ["C", 1.0, 0.5, 0.425], ["C", 0.1667, 0.8333, 0.425], ["C", 0.0, 0.0, 0.425], ["C", 0.1667, 0.3333, 0.425], ["C", 0.3333, 0.6667, 0.425], ["C", 0.3333, 0.1667, 0.425], ["C", 0.5, 0.5, 0.425], ["C", 0.6667, 0.8333, 0.425], ["C", 0.5, 1.0, 0.425], ["C", 0.6667, 0.3333, 0.425], ["C", 0.8333, 0.6667, 0.425], ["C", 0.8333, 0.1667, 0.425], ["Si", 1.0, 0.5, 0.3832], ["Si", 0.1667, 0.8333, 0.3832], ["Si", 0.0, 0.0, 0.3832], ["Si", 0.1667, 0.3333, 0.3832], ["Si", 0.3333, 0.6667, 0.3832], ["Si", 0.3333, 0.1667, 0.3832], ["Si", 0.5, 0.5, 0.3832], ["Si", 0.6667, 0.8333, 0.3832], ["Si", 0.5, 1.0, 0.3832], ["Si", 0.6667, 0.3333, 0.3832], ["Si", 0.8333, 0.6667, 0.3832], ["Si", 0.8333, 0.1667, 0.3832], ["C", 0.1667, 0.6667, 0.3692], ["C", 0.3333, 0.0, 0.3692], ["C", 0.1667, 0.1667, 0.3692], ["C", 0.3333, 0.5, 0.3692], ["C", 0.5, 0.8333, 0.3692], ["C", 0.5, 0.3333, 0.3692], ["C", 0.6667, 0.6667, 0.3692], ["C", 0.8333, 0.0, 0.3692], ["C", 0.6667, 0.1667, 0.3692], ["C", 0.8333, 0.5, 0.3692], ["C", 0.0, 0.8333, 0.3692], ["C", 0.0, 0.3333, 0.3692], ["H", 0.1667, 0.6667, 0.3456], ["H", 0.3333, 0.0, 0.3456], ["H", 0.1667, 0.1667, 0.3456], ["H", 0.3333, 0.5, 0.3456], ["H", 0.5, 0.8333, 0.3456], ["H", 0.5, 0.3333, 0.3456], ["H", 0.6667, 0.6667, 0.3456], ["H", 0.8333, 0.0, 0.3456], ["H", 0.6667, 0.1667, 0.3456], ["H", 0.8333, 0.5, 0.3456], ["H", 0.0, 0.8333, 0.3456], ["H", 0.0, 0.3333, 0.3456], ["Si", 0.9988, 0.5051, 0.9994], ["Si", 0.1647, 0.8384, 0.9993], ["Si", 0.9991, 0.0037, 0.9977], ["Si", 0.1675, 0.34, 0.9997], ["Si", 0.3332, 0.6706, 0.0005], ["Si", 0.3321, 0.1738, 0.9998], ["Si", 0.4965, 0.5054, 0.0003], ["Si", 0.666, 0.8363, 0.0], ["Si", 0.4941, 0.9986, 0.9998], ["Si", 0.663, 0.336, 0.999], ["Si", 0.8318, 0.6717, 0.9989], ["Si", 0.8304, 0.1717, 0.9972], ["C", 0.1656, 0.6711, 0.0137], ["C", 0.3308, 0.0043, 0.0138], ["C", 0.1637, 0.1697, 0.0135], ["C", 0.3314, 0.5044, 0.015], ["C", 0.4996, 0.8358, 0.0144], ["C", 0.4996, 0.3383, 0.0138], ["C", 0.6663, 0.6702, 0.0142], ["C", 0.8333, 0.0058, 0.0124], ["C", 0.6639, 0.1688, 0.0128], ["C", 0.8305, 0.5029, 0.0131], ["C", 0.998, 0.8373, 0.0134], ["C", 0.9969, 0.3363, 0.013], ["Si", 0.1664, 0.6673, 0.0553], ["Si", 0.3327, 0.0007, 0.0553], ["Si", 0.1658, 0.1667, 0.0551], ["Si", 0.3329, 0.5007, 0.0559], ["Si", 0.5001, 0.8336, 0.0557], ["Si", 0.5001, 0.3341, 0.0554], ["Si", 0.6668, 0.6673, 0.0555], ["Si", 0.8338, 0.0016, 0.0547], ["Si", 0.6666, 0.1671, 0.0549], ["Si", 0.8327, 0.5004, 0.0551], ["Si", 0.9996, 0.8342, 0.0551], ["Si", 0.9991, 0.3334, 0.0549], ["C", 0.1667, 0.5, 0.0695], ["C", 0.3333, 0.8333, 0.0695], ["C", 0.1667, 1.0, 0.0695], ["C", 0.3333, 0.3333, 0.0695], ["C", 0.5, 0.6667, 0.0695], ["C", 0.5, 0.1667, 0.0695], ["C", 0.6667, 0.5, 0.0695], ["C", 0.8333, 0.8333, 0.0695], ["C", 0.6667, 1.0, 0.0695], ["C", 0.8333, 0.3333, 0.0695], ["C", 0.0, 0.6667, 0.0695], ["C", 0.0, 0.1667, 0.0695], ["Si", 0.1667, 0.5, 0.1113], ["Si", 0.3333, 0.8333, 0.1113], ["Si", 0.1667, 1.0, 0.1113], ["Si", 0.3333, 0.3333, 0.1113], ["Si", 0.5, 0.6667, 0.1113], ["Si", 0.5, 0.1667, 0.1113], ["Si", 0.6667, 0.5, 0.1113], ["Si", 0.8333, 0.8333, 0.1113], ["Si", 0.6667, 1.0, 0.1113], ["Si", 0.8333, 0.3333, 0.1113], ["Si", 0.0, 0.6667, 0.1113], ["Si", 0.0, 0.1667, 0.1113], ["C", 0.1667, 0.6667, 0.1253], ["C", 0.3333, 0.0, 0.1253], ["C", 0.1667, 0.1667, 0.1253], ["C", 0.3333, 0.5, 0.1253], ["C", 0.5, 0.8333, 0.1253], ["C", 0.5, 0.3333, 0.1253], ["C", 0.6667, 0.6667, 0.1253], ["C", 0.8333, 0.0, 0.1253], ["C", 0.6667, 0.1667, 0.1253], ["C", 0.8333, 0.5, 0.1253], ["C", 0.0, 0.8333, 0.1253], ["C", 0.0, 0.3333, 0.1253], ["Si", 0.1667, 0.6667, 0.167], ["Si", 0.3333, 0.0, 0.167], ["Si", 0.1667, 0.1667, 0.167], ["Si", 0.3333, 0.5, 0.167], ["Si", 0.5, 0.8333, 0.167], ["Si", 0.5, 0.3333, 0.167], ["Si", 0.6667, 0.6667, 0.167], ["Si", 0.8333, 0.0, 0.167], ["Si", 0.6667, 0.1667, 0.167], ["Si", 0.8333, 0.5, 0.167], ["Si", 0.0, 0.8333, 0.167], ["Si", 0.0, 0.3333, 0.167], ["C", 1.0, 0.5, 0.1808], ["C", 0.1667, 0.8333, 0.1808], ["C", 0.0, 0.0, 0.1808], ["C", 0.1667, 0.3333, 0.1808], ["C", 0.3333, 0.6667, 0.1808], ["C", 0.3333, 0.1667, 0.1808], ["C", 0.5, 0.5, 0.1808], ["C", 0.6667, 0.8333, 0.1808], ["C", 0.5, 1.0, 0.1808], ["C", 0.6667, 0.3333, 0.1808], ["C", 0.8333, 0.6667, 0.1808], ["C", 0.8333, 0.1667, 0.1808], ["Si", 1.0, 0.5, 0.2226], ["Si", 0.1667, 0.8333, 0.2226], ["Si", 0.0, 0.0, 0.2226], ["Si", 0.1667, 0.3333, 0.2226], ["Si", 0.3333, 0.6667, 0.2226], ["Si", 0.3333, 0.1667, 0.2226], ["Si", 0.5, 0.5, 0.2226], ["Si", 0.6667, 0.8333, 0.2226], ["Si", 0.5, 1.0, 0.2226], ["Si", 0.6667, 0.3333, 0.2226], ["Si", 0.8333, 0.6667, 0.2226], ["Si", 0.8333, 0.1667, 0.2226], ["C", 0.1667, 0.6667, 0.2366], ["C", 0.3333, 0.0, 0.2366], ["C", 0.1667, 0.1667, 0.2366], ["C", 0.3333, 0.5, 0.2366], ["C", 0.5, 0.8333, 0.2366], ["C", 0.5, 0.3333, 0.2366], ["C", 0.6667, 0.6667, 0.2366], ["C", 0.8333, 0.0, 0.2366], ["C", 0.6667, 0.1667, 0.2366], ["C", 0.8333, 0.5, 0.2366], ["C", 0.0, 0.8333, 0.2366], ["C", 0.0, 0.3333, 0.2366], ["H", 0.1667, 0.6667, 0.2602], ["H", 0.3333, 0.0, 0.2602], ["H", 0.1667, 0.1667, 0.2602], ["H", 0.3333, 0.5, 0.2602], ["H", 0.5, 0.8333, 0.2602], ["H", 0.5, 0.3333, 0.2602], ["H", 0.6667, 0.6667, 0.2602], ["H", 0.8333, 0.0, 0.2602], ["H", 0.6667, 0.1667, 0.2602], ["H", 0.8333, 0.5, 0.2602], ["H", 0.0, 0.8333, 0.2602], ["H", 0.0, 0.3333, 0.2602], ["O", 0.8376, 0.1491, 0.6996], ["Dy", 0.1916, 0.022, 0.9311], ["O", 0.9122, 0.207, 0.8823], ["O", 0.1671, 0.3222, 0.6428], ["O", 0.9174, 0.3937, 0.8167], ["In", 0.2764, 0.6014, 0.8614], ["O", 0.2282, 0.2338, 0.7865], ["O", 0.1641, 0.8431, 0.9633], ["O", 0.498, 0.4959, 0.6421], ["In", 0.4694, 0.0209, 0.8033], ["O", 0.7474, 0.5026, 0.8378], ["O", 0.8922, 0.094, 0.822], ["In", 0.7555, 0.0004, 0.7865], ["O", 0.7543, 0.8385, 0.7058], ["Dy", 0.5762, 0.1349, 0.7346], ["O", 0.495, 0.5239, 0.7986], ["O", 0.3772, 0.0932, 0.6977], ["Dy", 0.6566, 0.5921, 0.8704], ["Dy", 0.1826, 0.6858, 0.9318], ["O", 0.1806, 0.7334, 0.7086], ["O", 0.2109, 0.5927, 0.7847], ["O", 0.0974, 0.4431, 0.697], ["Dy", 0.3086, 0.4679, 0.6776], ["O", 0.6802, 0.1526, 0.7794], ["Dy", 0.3875, 0.8345, 0.6744], ["O", 0.5773, 0.0536, 0.8471], ["O", 0.1803, 0.3673, 0.8409], ["Dy", 0.0216, 0.3036, 0.9298], ["O", 0.7026, 0.3075, 0.7019], ["In", 0.4156, 0.6681, 0.8092], ["O", 0.3145, 0.6089, 0.9061], ["O", 0.6997, 0.3229, 0.8963], ["Dy", 0.5479, 0.7618, 0.7343], ["O", 0.8426, 0.622, 0.7007], ["Dy", 0.7549, 0.6841, 0.8043], ["O", 0.4854, 0.5106, 0.9651], ["O", 0.1736, 0.3513, 0.9643], ["In", 0.1589, 0.0105, 0.8009], ["O", 0.978, 0.8165, 0.8214], ["O", 0.4218, 0.1577, 0.913], ["O", 0.1861, 0.8455, 0.644], ["Dy", 0.3968, 0.349, 0.7477], ["O", 0.0712, 0.8783, 0.7617], ["Dy", 0.6115, 0.1425, 0.9334], ["O", 0.0892, 0.6289, 0.8539], ["In", 0.3629, 0.3351, 0.8253], ["O", 0.9463, 0.0971, 0.7585], ["In", 0.1923, 0.0998, 0.6744], ["In", 0.7116, 0.3584, 0.8002], ["Dy", 0.4092, 0.3644, 0.9273], ["O", 0.4843, 0.9137, 0.7201], ["O", 0.9975, 0.9962, 0.9613], ["O", 0.8332, 0.6758, 0.9627], ["In", 0.236, 0.931, 0.7301], ["O", 0.7397, 0.807, 0.7667], ["O", 0.6583, 0.8933, 0.9067], ["Dy", 0.0432, 0.3035, 0.7986], ["O", 0.332, 0.1866, 0.9643], ["O", 0.4551, 0.3835, 0.8691], ["Dy", 0.8749, 0.3371, 0.6709], ["O", 0.0126, 0.0095, 0.6428], ["O", 0.835, 0.1669, 0.6399], ["O", 0.6856, 0.3388, 0.6417], ["O", 0.6696, 0.8339, 0.9642], ["O", 0.9987, 0.5138, 0.9634], ["Dy", 0.0626, 0.6576, 0.8061], ["Dy", 0.8215, 0.4834, 0.736], ["O", 0.2178, 0.1055, 0.8459], ["In", 0.0143, 0.718, 0.6721], ["O", 0.3363, 0.6793, 0.9644], ["O", 0.3498, 0.1826, 0.6419], ["O", 0.9777, 0.3948, 0.7517], ["O", 0.8261, 0.1811, 0.9604], ["O", 0.0017, 0.4855, 0.9092], ["Dy", 0.828, 0.996, 0.6683], ["O", 0.3585, 0.5336, 0.7391], ["Dy", 0.8935, 0.4116, 0.8656], ["O", 0.9965, 0.9679, 0.8946], ["Dy", 0.8227, 0.8356, 0.9286], ["O", 0.0617, 0.9186, 0.6996], ["O", 0.8675, 0.6717, 0.8957], ["Dy", 0.4907, 0.1937, 0.8672], ["O", 0.1872, 0.2487, 0.9112], ["In", 0.92, 0.8994, 0.7369], ["O", 0.32, 0.6522, 0.6423], ["O", 0.208, 0.8604, 0.9032], ["Dy", 0.7301, 0.9883, 0.8622], ["Dy", 0.6616, 0.641, 0.6756], ["O", 0.5117, 0.0016, 0.6426], ["O", 0.8378, 0.6791, 0.6421], ["Dy", 0.8227, 0.5097, 0.9316], ["In", 0.1832, 0.5732, 0.7376], ["O", 0.4759, 0.6901, 0.6891], ["O", 0.3785, 0.0716, 0.7615], ["O", 0.2555, 0.8849, 0.8138], ["O", 0.4842, 0.9877, 0.9643], ["In", 0.5005, 0.7089, 0.9338], ["O", 0.6784, 0.7709, 0.8416], ["O", 0.6604, 0.3334, 0.9621], ["O", 0.2023, 0.2432, 0.7086], ["O", 0.5246, 0.8588, 0.7844], ["In", 0.0193, 0.252, 0.7248], ["In", 0.5277, 0.2825, 0.6737], ["O", 0.6082, 0.3587, 0.7558], ["O", 0.8568, 0.5751, 0.7799], ["O", 0.0007, 0.5285, 0.6425], ["O", 0.4966, 0.2328, 0.817], ["In", 0.0909, 0.1752, 0.8699], ["Dy", 0.0597, 0.8268, 0.868], ["O", 0.6027, 0.5982, 0.9158], ["O", 0.4978, 0.4309, 0.699], ["O", 0.6704, 0.8219, 0.6417]]}, "structure_after_r2scan": {"lattice_angstrom": [[9.228, 5.328, 0.0], [-9.228, 5.328, 0.0], [0.0, 0.0, 45.237]], "sites_fractional": [["Si", 0.0002, 0.5019, 0.6056], ["Si", 0.1701, 0.8357, 0.6057], ["Si", 0.0025, 0.9993, 0.6075], ["Si", 0.1641, 0.3324, 0.6072], ["Si", 0.3296, 0.6629, 0.6065], ["Si", 0.3369, 0.17, 0.6065], ["Si", 0.4994, 0.4984, 0.6057], ["Si", 0.6587, 0.8296, 0.6063], ["Si", 0.5016, 0.0011, 0.6071], ["Si", 0.6702, 0.338, 0.6062], ["Si", 0.8343, 0.6696, 0.6056], ["Si", 0.8306, 0.1613, 0.6063], ["C", 0.1657, 0.6672, 0.5918], ["C", 0.335, 0.0021, 0.5925], ["C", 0.167, 0.1663, 0.593], ["C", 0.3313, 0.4972, 0.5921], ["C", 0.4956, 0.8322, 0.592], ["C", 0.5012, 0.3328, 0.5916], ["C", 0.6657, 0.6664, 0.5921], ["C", 0.8323, 0.9952, 0.5928], ["C", 0.6667, 0.1675, 0.5925], ["C", 0.8343, 0.5027, 0.5917], ["C", 0.0019, 0.8344, 0.5921], ["C", 0.9974, 0.332, 0.5926], ["Si", 0.1668, 0.6671, 0.5503], ["Si", 0.3341, 0.0007, 0.5506], ["Si", 0.167, 0.1668, 0.5509], ["Si", 0.333, 0.4996, 0.5506], ["Si", 0.4993, 0.8334, 0.5505], ["Si", 0.5002, 0.3332, 0.5503], ["Si", 0.6667, 0.667, 0.5505], ["Si", 0.8336, 0.9991, 0.5508], ["Si", 0.6668, 0.1671, 0.5507], ["Si", 0.8337, 0.5007, 0.5502], ["Si", 0.0006, 0.834, 0.5504], ["Si", 0.9998, 0.3333, 0.5507], ["C", 0.1667, 0.5, 0.5363], ["C", 0.3333, 0.8333, 0.5363], ["C", 0.1667, 1.0, 0.5363], ["C", 0.3333, 0.3333, 0.5363], ["C", 0.5, 0.6667, 0.5363], ["C", 0.5, 0.1667, 0.5363], ["C", 0.6667, 0.5, 0.5363], ["C", 0.8333, 0.8333, 0.5363], ["C", 0.6667, 1.0, 0.5363], ["C", 0.8333, 0.3333, 0.5363], ["C", 0.0, 0.6667, 0.5363], ["C", 0.0, 0.1667, 0.5363], ["Si", 0.1667, 0.5, 0.4945], ["Si", 0.3333, 0.8333, 0.4945], ["Si", 0.1667, 1.0, 0.4945], ["Si", 0.3333, 0.3333, 0.4945], ["Si", 0.5, 0.6667, 0.4945], ["Si", 0.5, 0.1667, 0.4945], ["Si", 0.6667, 0.5, 0.4945], ["Si", 0.8333, 0.8333, 0.4945], ["Si", 0.6667, 1.0, 0.4945], ["Si", 0.8333, 0.3333, 0.4945], ["Si", 0.0, 0.6667, 0.4945], ["Si", 0.0, 0.1667, 0.4945], ["C", 0.1667, 0.6667, 0.4805], ["C", 0.3333, 0.0, 0.4805], ["C", 0.1667, 0.1667, 0.4805], ["C", 0.3333, 0.5, 0.4805], ["C", 0.5, 0.8333, 0.4805], ["C", 0.5, 0.3333, 0.4805], ["C", 0.6667, 0.6667, 0.4805], ["C", 0.8333, 0.0, 0.4805], ["C", 0.6667, 0.1667, 0.4805], ["C", 0.8333, 0.5, 0.4805], ["C", 0.0, 0.8333, 0.4805], ["C", 0.0, 0.3333, 0.4805], ["Si", 0.1667, 0.6667, 0.4388], ["Si", 0.3333, 0.0, 0.4388], ["Si", 0.1667, 0.1667, 0.4388], ["Si", 0.3333, 0.5, 0.4388], ["Si", 0.5, 0.8333, 0.4388], ["Si", 0.5, 0.3333, 0.4388], ["Si", 0.6667, 0.6667, 0.4388], ["Si", 0.8333, 0.0, 0.4388], ["Si", 0.6667, 0.1667, 0.4388], ["Si", 0.8333, 0.5, 0.4388], ["Si", 0.0, 0.8333, 0.4388], ["Si", 0.0, 0.3333, 0.4388], ["C", 1.0, 0.5, 0.425], ["C", 0.1667, 0.8333, 0.425], ["C", 0.0, 0.0, 0.425], ["C", 0.1667, 0.3333, 0.425], ["C", 0.3333, 0.6667, 0.425], ["C", 0.3333, 0.1667, 0.425], ["C", 0.5, 0.5, 0.425], ["C", 0.6667, 0.8333, 0.425], ["C", 0.5, 1.0, 0.425], ["C", 0.6667, 0.3333, 0.425], ["C", 0.8333, 0.6667, 0.425], ["C", 0.8333, 0.1667, 0.425], ["Si", 1.0, 0.5, 0.3832], ["Si", 0.1667, 0.8333, 0.3832], ["Si", 0.0, 0.0, 0.3832], ["Si", 0.1667, 0.3333, 0.3832], ["Si", 0.3333, 0.6667, 0.3832], ["Si", 0.3333, 0.1667, 0.3832], ["Si", 0.5, 0.5, 0.3832], ["Si", 0.6667, 0.8333, 0.3832], ["Si", 0.5, 1.0, 0.3832], ["Si", 0.6667, 0.3333, 0.3832], ["Si", 0.8333, 0.6667, 0.3832], ["Si", 0.8333, 0.1667, 0.3832], ["C", 0.1667, 0.6667, 0.3692], ["C", 0.3333, 0.0, 0.3692], ["C", 0.1667, 0.1667, 0.3692], ["C", 0.3333, 0.5, 0.3692], ["C", 0.5, 0.8333, 0.3692], ["C", 0.5, 0.3333, 0.3692], ["C", 0.6667, 0.6667, 0.3692], ["C", 0.8333, 0.0, 0.3692], ["C", 0.6667, 0.1667, 0.3692], ["C", 0.8333, 0.5, 0.3692], ["C", 0.0, 0.8333, 0.3692], ["C", 0.0, 0.3333, 0.3692], ["H", 0.1667, 0.6667, 0.3456], ["H", 0.3333, 0.0, 0.3456], ["H", 0.1667, 0.1667, 0.3456], ["H", 0.3333, 0.5, 0.3456], ["H", 0.5, 0.8333, 0.3456], ["H", 0.5, 0.3333, 0.3456], ["H", 0.6667, 0.6667, 0.3456], ["H", 0.8333, 0.0, 0.3456], ["H", 0.6667, 0.1667, 0.3456], ["H", 0.8333, 0.5, 0.3456], ["H", 0.0, 0.8333, 0.3456], ["H", 0.0, 0.3333, 0.3456], ["Si", 0.0026, 0.5041, 0.0002], ["Si", 0.1668, 0.8329, 0.9983], ["Si", 1.0, 0.9993, 0.9967], ["Si", 0.1677, 0.3361, 0.9993], ["Si", 0.3331, 0.666, 0.0007], ["Si", 0.3326, 0.1673, 0.9995], ["Si", 0.496, 0.4969, 0.0], ["Si", 0.6658, 0.8303, 0.9992], ["Si", 0.4983, 0.9966, 0.9994], ["Si", 0.6618, 0.3307, 0.9983], ["Si", 0.8321, 0.6646, 0.9981], ["Si", 0.8331, 0.1694, 0.9976], ["C", 0.1673, 0.6683, 0.0144], ["C", 0.3309, 0.9983, 0.0136], ["C", 0.1628, 0.1643, 0.0132], ["C", 0.3314, 0.499, 0.0148], ["C", 0.5, 0.8307, 0.0143], ["C", 0.4978, 0.3313, 0.0141], ["C", 0.6649, 0.6631, 0.0137], ["C", 0.8325, 0.9998, 0.012], ["C", 0.6648, 0.1651, 0.0131], ["C", 0.8296, 0.4967, 0.0133], ["C", 0.9981, 0.8318, 0.0125], ["C", 0.9974, 0.3328, 0.0136], ["Si", 0.1674, 0.6678, 0.0556], ["Si", 0.3332, 1.0, 0.0551], ["Si", 0.1661, 0.1663, 0.0549], ["Si", 0.3335, 0.5002, 0.0557], ["Si", 0.5007, 0.8334, 0.0555], ["Si", 0.5003, 0.3334, 0.0554], ["Si", 0.6669, 0.6665, 0.0552], ["Si", 0.834, 0.0007, 0.0544], ["Si", 0.6672, 0.1672, 0.0548], ["Si", 0.8328, 0.4997, 0.055], ["Si", 0.0003, 0.8338, 0.0546], ["Si", 0.9998, 0.3334, 0.0551], ["C", 0.1667, 0.5, 0.0695], ["C", 0.3333, 0.8333, 0.0695], ["C", 0.1667, 1.0, 0.0695], ["C", 0.3333, 0.3333, 0.0695], ["C", 0.5, 0.6667, 0.0695], ["C", 0.5, 0.1667, 0.0695], ["C", 0.6667, 0.5, 0.0695], ["C", 0.8333, 0.8333, 0.0695], ["C", 0.6667, 1.0, 0.0695], ["C", 0.8333, 0.3333, 0.0695], ["C", 0.0, 0.6667, 0.0695], ["C", 0.0, 0.1667, 0.0695], ["Si", 0.1667, 0.5, 0.1113], ["Si", 0.3333, 0.8333, 0.1113], ["Si", 0.1667, 1.0, 0.1113], ["Si", 0.3333, 0.3333, 0.1113], ["Si", 0.5, 0.6667, 0.1113], ["Si", 0.5, 0.1667, 0.1113], ["Si", 0.6667, 0.5, 0.1113], ["Si", 0.8333, 0.8333, 0.1113], ["Si", 0.6667, 1.0, 0.1113], ["Si", 0.8333, 0.3333, 0.1113], ["Si", 0.0, 0.6667, 0.1113], ["Si", 0.0, 0.1667, 0.1113], ["C", 0.1667, 0.6667, 0.1253], ["C", 0.3333, 0.0, 0.1253], ["C", 0.1667, 0.1667, 0.1253], ["C", 0.3333, 0.5, 0.1253], ["C", 0.5, 0.8333, 0.1253], ["C", 0.5, 0.3333, 0.1253], ["C", 0.6667, 0.6667, 0.1253], ["C", 0.8333, 0.0, 0.1253], ["C", 0.6667, 0.1667, 0.1253], ["C", 0.8333, 0.5, 0.1253], ["C", 0.0, 0.8333, 0.1253], ["C", 0.0, 0.3333, 0.1253], ["Si", 0.1667, 0.6667, 0.167], ["Si", 0.3333, 0.0, 0.167], ["Si", 0.1667, 0.1667, 0.167], ["Si", 0.3333, 0.5, 0.167], ["Si", 0.5, 0.8333, 0.167], ["Si", 0.5, 0.3333, 0.167], ["Si", 0.6667, 0.6667, 0.167], ["Si", 0.8333, 0.0, 0.167], ["Si", 0.6667, 0.1667, 0.167], ["Si", 0.8333, 0.5, 0.167], ["Si", 0.0, 0.8333, 0.167], ["Si", 0.0, 0.3333, 0.167], ["C", 1.0, 0.5, 0.1808], ["C", 0.1667, 0.8333, 0.1808], ["C", 0.0, 0.0, 0.1808], ["C", 0.1667, 0.3333, 0.1808], ["C", 0.3333, 0.6667, 0.1808], ["C", 0.3333, 0.1667, 0.1808], ["C", 0.5, 0.5, 0.1808], ["C", 0.6667, 0.8333, 0.1808], ["C", 0.5, 1.0, 0.1808], ["C", 0.6667, 0.3333, 0.1808], ["C", 0.8333, 0.6667, 0.1808], ["C", 0.8333, 0.1667, 0.1808], ["Si", 1.0, 0.5, 0.2226], ["Si", 0.1667, 0.8333, 0.2226], ["Si", 0.0, 0.0, 0.2226], ["Si", 0.1667, 0.3333, 0.2226], ["Si", 0.3333, 0.6667, 0.2226], ["Si", 0.3333, 0.1667, 0.2226], ["Si", 0.5, 0.5, 0.2226], ["Si", 0.6667, 0.8333, 0.2226], ["Si", 0.5, 1.0, 0.2226], ["Si", 0.6667, 0.3333, 0.2226], ["Si", 0.8333, 0.6667, 0.2226], ["Si", 0.8333, 0.1667, 0.2226], ["C", 0.1667, 0.6667, 0.2366], ["C", 0.3333, 0.0, 0.2366], ["C", 0.1667, 0.1667, 0.2366], ["C", 0.3333, 0.5, 0.2366], ["C", 0.5, 0.8333, 0.2366], ["C", 0.5, 0.3333, 0.2366], ["C", 0.6667, 0.6667, 0.2366], ["C", 0.8333, 0.0, 0.2366], ["C", 0.6667, 0.1667, 0.2366], ["C", 0.8333, 0.5, 0.2366], ["C", 0.0, 0.8333, 0.2366], ["C", 0.0, 0.3333, 0.2366], ["H", 0.1667, 0.6667, 0.2602], ["H", 0.3333, 0.0, 0.2602], ["H", 0.1667, 0.1667, 0.2602], ["H", 0.3333, 0.5, 0.2602], ["H", 0.5, 0.8333, 0.2602], ["H", 0.5, 0.3333, 0.2602], ["H", 0.6667, 0.6667, 0.2602], ["H", 0.8333, 0.0, 0.2602], ["H", 0.6667, 0.1667, 0.2602], ["H", 0.8333, 0.5, 0.2602], ["H", 0.0, 0.8333, 0.2602], ["H", 0.0, 0.3333, 0.2602], ["O", 0.9218, 0.1245, 0.696], ["Dy", 0.2018, 0.0046, 0.9299], ["O", 0.9525, 0.1911, 0.8781], ["O", 0.1535, 0.3274, 0.6431], ["O", 0.945, 0.3578, 0.8193], ["In", 0.3455, 0.7111, 0.8608], ["O", 0.2698, 0.1835, 0.7851], ["O", 0.1683, 0.8316, 0.9621], ["O", 0.5007, 0.4904, 0.6411], ["In", 0.5006, 0.972, 0.8024], ["O", 0.7945, 0.4823, 0.8392], ["O", 0.9071, 0.0525, 0.8206], ["In", 0.7836, 0.9504, 0.7843], ["O", 0.7796, 0.7598, 0.7049], ["Dy", 0.6083, 0.0781, 0.7336], ["O", 0.5441, 0.5051, 0.8154], ["O", 0.4117, 0.0138, 0.6979], ["Dy", 0.6633, 0.5361, 0.8698], ["Dy", 0.1898, 0.6731, 0.9298], ["O", 0.2961, 0.7084, 0.718], ["O", 0.2307, 0.5376, 0.7889], ["O", 0.1547, 0.4053, 0.7019], ["Dy", 0.3305, 0.3943, 0.6767], ["O", 0.7092, 0.1047, 0.7797], ["Dy", 0.445, 0.802, 0.6749], ["O", 0.5512, 0.9537, 0.8512], ["O", 0.2219, 0.3224, 0.8364], ["Dy", 0.0254, 0.2465, 0.9285], ["O", 0.7427, 0.2449, 0.7009], ["In", 0.4292, 0.618, 0.8124], ["O", 0.3681, 0.6799, 0.9049], ["O", 0.737, 0.2943, 0.9008], ["Dy", 0.5785, 0.7068, 0.7339], ["O", 0.8775, 0.5524, 0.6999], ["Dy", 0.7853, 0.6456, 0.8065], ["O", 0.4806, 0.4866, 0.9645], ["O", 0.1664, 0.3426, 0.9643], ["In", 0.1902, 0.9657, 0.799], ["O", 0.0101, 0.7842, 0.8187], ["O", 0.4422, 0.1173, 0.9152], ["O", 0.1761, 0.8439, 0.6425], ["Dy", 0.4224, 0.2721, 0.7438], ["O", 0.0981, 0.8142, 0.7618], ["Dy", 0.6391, 0.0902, 0.9293], ["O", 0.1105, 0.6172, 0.8562], ["In", 0.3959, 0.2864, 0.8251], ["O", 0.9725, 0.0267, 0.7572], ["In", 0.1968, 0.0272, 0.6717], ["In", 0.7392, 0.3164, 0.8024], ["Dy", 0.4554, 0.3272, 0.9272], ["O", 0.6192, 0.9045, 0.7102], ["O", 0.9987, 0.9928, 0.9602], ["O", 0.8298, 0.6588, 0.9623], ["In", 0.2602, 0.8726, 0.7306], ["O", 0.761, 0.7488, 0.7664], ["O", 0.7183, 0.9422, 0.9099], ["Dy", 0.0661, 0.266, 0.8007], ["O", 0.3311, 0.1697, 0.9641], ["O", 0.4732, 0.3129, 0.8711], ["Dy", 0.9563, 0.3167, 0.6717], ["O", 0.0082, 0.9934, 0.6442], ["O", 0.8257, 0.1446, 0.642], ["O", 0.681, 0.3552, 0.6422], ["O", 0.6655, 0.8158, 0.9633], ["O", 0.0111, 0.5225, 0.9649], ["Dy", 0.0824, 0.6153, 0.8077], ["Dy", 0.8549, 0.4194, 0.7367], ["O", 0.2299, 0.0535, 0.8466], ["In", 0.0126, 0.6788, 0.6673], ["O", 0.332, 0.6644, 0.9648], ["O", 0.3478, 0.179, 0.6435], ["O", 0.0147, 0.3376, 0.7541], ["O", 0.8339, 0.1784, 0.9612], ["O", 0.0333, 0.4515, 0.9125], ["Dy", 0.81, 0.9353, 0.6732], ["O", 0.4059, 0.473, 0.7464], ["Dy", 0.9249, 0.3909, 0.8687], ["O", 0.0076, 0.9491, 0.8959], ["Dy", 0.8242, 0.8128, 0.9278], ["O", 0.0903, 0.8532, 0.7002], ["O", 0.8776, 0.6372, 0.899], ["Dy", 0.4348, 0.0815, 0.8683], ["O", 0.2231, 0.2272, 0.9124], ["In", 0.9418, 0.8285, 0.7369], ["O", 0.3159, 0.6523, 0.6418], ["O", 0.2302, 0.8584, 0.8962], ["Dy", 0.7664, 0.9622, 0.8625], ["Dy", 0.6705, 0.5536, 0.6762], ["O", 0.5038, 0.0029, 0.6432], ["O", 0.8401, 0.6778, 0.642], ["Dy", 0.8381, 0.4751, 0.9338], ["In", 0.2334, 0.5193, 0.7424], ["O", 0.493, 0.6152, 0.6907], ["O", 0.4089, 0.0216, 0.7604], ["O", 0.288, 0.8434, 0.8145], ["O", 0.4967, 0.9837, 0.9644], ["In", 0.4907, 0.6587, 0.9375], ["O", 0.7548, 0.7523, 0.8491], ["O", 0.6522, 0.3262, 0.9621], ["O", 0.2342, 0.177, 0.7082], ["O", 0.5493, 0.806, 0.7831], ["In", 0.0666, 0.1991, 0.7281], ["In", 0.5562, 0.1932, 0.6715], ["O", 0.6391, 0.3035, 0.7549], ["O", 0.8769, 0.5247, 0.7801], ["O", 0.0001, 0.506, 0.642], ["O", 0.5307, 0.1807, 0.8203], ["In", 0.1339, 0.1629, 0.8698], ["Dy", 0.0401, 0.7935, 0.8674], ["O", 0.6052, 0.5812, 0.9131], ["O", 0.5166, 0.347, 0.6964], ["O", 0.6368, 0.8225, 0.6422]]}, "definitions": "The barrier for holes is the channel's valence edge less the insulator's, and that for electrons is the insulator's conduction edge less the channel's. By our own rule, the glass's valence edge passes over one filled level for every 20 anions, which in oxides usually puts it 0.2 to 0.7 eV under the highest, and with nitrogen can put it further. Its conduction edge passes over up to as many empty levels that are spread over fewer than ten atoms.", "run_times": ["r²SCAN and HSE06 on the channel's crystal in our DFT code (8 atoms): 8 s on 16 vCPUs (Intel Xeon).", "melt, quench and vibrations of the glass with PET-MAD, 6 runs (105 atoms): 1,919 to 2,367 s each on 4 vCPUs (AMD EPYC).", "r²SCAN relaxation of the glass in our DFT code, 6 runs (105 atoms): 134 to 602 s each on 16 vCPUs (AMD EPYC, Intel Xeon).", "levels of the glass in our DFT code, once with HSE06 and twice with dielectric-dependent PBE0, 6 runs (105 atoms): 254 to 641 s each on 16 vCPUs (AMD EPYC, Intel Xeon).", "melt and quench of the insulator on the channel with PET-MAD, 10 runs (280 atoms): 1,009 to 1,487 s each on 16 vCPUs (AMD EPYC).", "r²SCAN relaxation of the stack in our DFT code, 10 runs (376 atoms): 245 to 602 s each on 16 vCPUs (AMD EPYC, Intel Xeon)."]}